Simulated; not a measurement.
{"step": "NH* + O* → OH* + N*", "face": "CsCl-type RuSi(110)", "about": "Part of a network of reactions for the thermal atomic layer deposition of RuSi on itself. The slab was cut from the crystal at rev-vdW-DF2's lattice (a = 2.931 Å), and is 6.3 Å thick, with its lowest 50% of atoms held and Ru and Si outermost. In rev-vdW-DF2 it had the lowest surface energy of 8 endings of 5 low-index faces that aren't polar, each in its smallest cell, at chemical potentials midway between those of the film's equilibria with its two neighbouring solids. In rev-vdW-DF2's tests of this slab with Cl, CO and an adatom, a finer k-mesh than the energies' moved an energy of adsorption by up to 0.03 eV (1.5%), a wider cell (where the site was the same) by 0.02 eV (1.1%), and more held layers by 0.04 eV (2.2%), where the percentages are of those energies' mean size. The film is taken to be this form of the crystal, though it may grow in another, or be amorphous.", "method": "Plane-wave PAW DFT in our DFT code. rev-vdW-DF2 made the structures and vibrations, from starts that learned potentials proposed, and r²SCAN+rVV10, optB88-vdW and RPBE are single points on those structures. optB88-vdW is close kin to rev-vdW-DF2, so their agreement shows little, and RPBE has no dispersion, so it binds large fragments too weakly. A star marks what is adsorbed. Each fragment is alone in its cell on a clean face, where a film that grows is crowded and rough. Energies are electronic, with no zero-point energy unless they say so. The slab is Ru32Si32, with its lowest 32 atoms held, in a cell of 0.97 nm² by 22.5 Å, with a dipole correction. Its k-mesh is 2×2 shifted for structures and 3×3 for energies, which are extrapolated from a Gaussian smearing of 0.2 eV. Each energy had a search for lower electronic states. rev-vdW-DF2's also tested for a magnet, and the other methods have spin only where it found one. Wavenumbers are with the slab held still, so by the reduced mass the stretch of a bond to one of its atoms is too low, by up to about half where that atom is much the lighter. Reactants and products are each at their lowest found, and apart, from runs that aren't among those timed here. Atoms count as bonded within 1.22 times the sum of their covalent radii plus 0.1 Å, and hollows of different stacking aren't told apart.", "search": "The learned potential PET-MAD began 18 scans and 40 guesses with the bonds half made, and refined the lowest, which it also tried at 24 other places. Another learned potential climbed from 32 copies of the lowest tops. DFT tried 4 of the lowest paths, and a lower one may exist. Moves between sites and conformers are taken to be faster than the step. One calculator jumped between all these structures, which is the likely cause of any warning on its trajectory's energy.", "known_errors": ["Against 15 barriers of small molecules on Ru, Rh, Ir and NiAl, derived from measurements (three are those of functionals that match molecular beams, one of them RPBE), the mean absolute error was 0.41 eV (46% of the mean size) in rev-vdW-DF2, 0.50 (55%) in r²SCAN+rVV10, 0.35 (39%) in optB88-vdW and 0.16 (18%) in RPBE. On average rev-vdW-DF2 put the 7 from the gas 0.56 eV (77%) too low, the 5 splittings on the surface 0.29 eV (31%) too low and the 3 recombinations 0.28 eV (22%) too high. In rev-vdW-DF2, 29 differences between them of over 0.2 eV (0.87 on average) were 58% off, and 86% had the right sign. So rev-vdW-DF2 missed our pass mark (0.2 eV and 25%, with differences under 50% off and 85% right in sign). RPBE met it. Trends between faces are barely tested. No measured case had a halogen, a precursor or a large ligand, or was on Mo or a silicide.", "A random 162 steps were searched again on PET-MAD alone, about three times as hard and from another seed. In rev-vdW-DF2 its top was over 0.1 eV lower (about 14% of a typical barrier) in 24, and that much higher in 11. Only 10 of the lower ones were converged saddles that lead to the products, and those were at most 0.5 eV lower.", "As a test of the program alone, VASP made r²SCAN+rVV10 single points on the same structures for 1099 steps of smaller fragments without spin. Its barriers differed from our DFT code's by a mean 0.004 eV (0.6% of their mean size), and by at most 0.03."], "outcome": "The top is a saddle that was converged on DFT's forces, with a negative curvature along its mode. DFT relaxations from its two sides gave the structures before and after it. Those could stop at 0.05 eV/Å, so either may be a shelf and no true minimum.", "top_above_the_reactants_eV": {"rev-vdW-DF2": 1.25, "r²SCAN+rVV10": 1.45, "optB88-vdW": 1.2, "RPBE": 1.11, "range": "0.34 eV, 27% of their mean size (0.25 eV without RPBE)"}, "reaction_energy_eV": {"rev-vdW-DF2": 0.66, "r²SCAN+rVV10": 0.84, "optB88-vdW": 0.55, "RPBE": 0.35, "range": "0.49 eV, 82% of their mean size (0.29 eV without RPBE)", "signs": "agree"}, "rates": {"about": "By transition-state theory, at kT/h over the highest in free energy of the top and the two sides, with no tunnelling, diffusion or count of equivalent paths. Where two fragments meet, a constant is per site, and is to be multiplied by both coverages. The adsorbate's atoms vibrate harmonically on a rigid slab, with imaginary modes and those under 50 cm⁻¹ raised to that, which understates the entropy of what is loosely bound.", "°C": [200, 300, 400], "forward": {"rev-vdW-DF2_zero_point_change_to_the_top_eV": -0.14, "rev-vdW-DF2_prefactor_over_the_top_at_300_°C_per_s": "1.1e+13", "log10_rate_constant_per_s": {"rev-vdW-DF2": [1.1, 3.3, 4.8], "r²SCAN+rVV10": [-1.0, 1.5, 3.3], "optB88-vdW": [1.6, 3.7, 5.1], "RPBE": [2.6, 4.5, 5.8], "range": [3.6, 3.0, 2.5], "range_without_RPBE": [2.6, 2.2, 1.8]}}, "backward": {"rev-vdW-DF2_zero_point_change_to_the_top_eV": -0.1, "rev-vdW-DF2_prefactor_over_the_top_at_300_°C_per_s": "1.4e+12", "log10_rate_constant_per_s": {"rev-vdW-DF2": [7.0, 7.9, 8.5], "r²SCAN+rVV10": [6.8, 7.7, 8.4], "optB88-vdW": [6.2, 7.3, 8.0], "RPBE": [5.1, 6.3, 7.2], "range": [1.9, 1.6, 1.3], "range_without_RPBE": [0.8, 0.6, 0.5]}}}, "in_rev-vdW-DF2": {"apart": {"NH*": "N to 2 Ru and 1 Si", "O*": "O to 2 Ru and 1 Si", "N*": "N to 2 Ru and 1 Si", "OH*": "O to 1 Si"}, "along_the_path": {"before": {"eV_against_the_top_on_the_structures_mesh": -0.99, "parting_N1–H2_Å": 1.02, "forming_H2–O3_Å": 3.18, "bonded": "N to 2 Ru and 1 Si; O to 1 Ru and 2 Si"}, "top": {"eV_against_the_top_on_the_structures_mesh": 0.0, "parting_N1–H2_Å": 1.27, "forming_H2–O3_Å": 1.28, "bonded": "N to 2 Ru and 1 Si; O to 1 Ru and 1 Si"}, "after": {"eV_against_the_top_on_the_structures_mesh": -0.75, "parting_N1–H2_Å": 2.66, "forming_H2–O3_Å": 0.97, "bonded": "N to 2 Ru and 1 Si; O to 1 Si"}}, "at_the_top": {"bonds_to_the_slab_Å": {"N1–Si(s)": [1.73], "N1–Ru(s)": [2.06, 2.07], "O3–Si(s)": [1.67], "O3–Ru(s)": [2.34]}, "own_bonds_Å": {"N1–H2": 1.27}, "bader_charge_e": -2.29, "bader_charges_e": {"N1": -1.5, "H2": 0.55, "O3": -1.33}, "work_function_eV": {"clean": 5.14, "with_it": 5.33}, "d_band_centre_of_the_bonded_atoms_when_clean_eV": -1.33, "largest_move_of_a_slab_atom_Å": 0.6, "wavenumbers_cm-1": "1417i 195 354 424 461 634 777 1155 1496", "structure_Å": "N1 0.00 0.00 0.96; H2 0.62 -0.79 1.73; O3 1.32 -1.87 1.78; Si(s) -1.29 0.79 0.12; Ru(s) -0.06 -1.77 -0.11; Ru(s) 1.61 0.59 -0.17; Si(s) 2.47 -1.93 0.57"}}, "run_times": ["a search for a fragment's poses with the learned potential PET-MAD (66 atoms): 52 s on 16 vCPUs (AMD EPYC).", "a search for a step's saddles with the learned potential PET-MAD (67 atoms): 154 s on 16 vCPUs (AMD EPYC).", "rev-vdW-DF2 search for a saddle and its ends in our DFT code, with the learned potential PET-MAD choosing the steps, 2 runs (67 atoms): 408 to 1,135 s each on 16 vCPUs (Intel Xeon).", "rev-vdW-DF2 relaxation of a slab in our DFT code (64 atoms): 22 s on 16 vCPUs (AMD EPYC).", "rev-vdW-DF2 single point on a slab in our DFT code, with a search for lower electronic states, 3 runs (64 to 67 atoms): 13 to 144 s each on 16 vCPUs (AMD EPYC).", "r²SCAN+rVV10 single point on a slab in our DFT code, with a search for lower electronic states, 2 runs (64 to 67 atoms): 57 to 77 s each on 16 vCPUs (AMD EPYC).", "optB88-vdW single point on a slab in our DFT code, with a search for lower electronic states, 2 runs (64 to 67 atoms): 25 to 44 s each on 16 vCPUs (AMD EPYC, Intel Xeon).", "RPBE single point on a slab in our DFT code, with a search for lower electronic states, 2 runs (64 to 67 atoms): 15 to 21 s each on 16 vCPUs (AMD EPYC).", "searches for saddles and their ends with a learned potential, and not DFT (67 atoms): 5 s on one shared H100.", "rev-vdW-DF2 force constants of an adsorbate by finite differences in our DFT code (67 atoms): 147 s on 16 vCPUs (AMD EPYC)."]}